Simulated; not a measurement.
{"formula": "V3S4", "space_group": "C2/m", "property": "surface energy and work function", "of": {"face": "(1 0 0)", "terminations": ["S, with V at 1.54 Å beneath it as cut", "S, with V at 1.41 Å beneath it as cut"]}, "method": {"name": "r²SCAN on a slab", "program": "dft", "known_error": "In our r²SCAN tests on four faces of Fe and Ni, work functions were 0.25 to 1.0 eV too low, and Fe's mean surface energy matched measurement; other magnets' are untested."}, "notes": ["The slab was started in the crystal's magnetic order, and no other was tried at the face.", "The surface stress is rough: in our test on one face of a metal, it went from 0.8 to 1.9 N/m with the mesh and the thickness.", "The moments are sizes, for each element's outermost atoms, however deep those lie. Each is within a sphere whose radius is about 0.4 of its atom's shortest bond, so a change in that bond at the face changes the value by that alone.", "The cut isn't flat, but goes round some atoms.", "The cut breaks 19.6 V–S (2.42 to 2.52 Å) and 4.9 V–V (2.97 Å) bonds per nm², for the two new faces together.", "The slab's two sides differ, so its energy and stress are their means, and any pair of numbers is in the order of the terminations.", "The slab is bare and stoichiometric. A learned potential (PET-OMat) chose its cut and starting positions, from which r²SCAN relaxed it, with its middle held. A reconstruction may have been missed, and no other thickness was tried.", "The remaining notes are on the crystal's structure and ground state.", "r²SCAN can give a metal moments that are too large, or that the real one lacks, and can choose the wrong order.", "r²SCAN's large moments on V made several metals' volumes over 5% too large in our tests."], "caution": "The crystal's structure or ground state is in some doubt; see the notes after the results.", "values": {"mean_surface_energy_J_per_m2": 1.35, "work_function_eV": [5.89, 5.18], "mean_tensile_surface_stress_averaged_over_directions_N_per_m": 0.1, "outer_atoms_move_out_from_slab_middle_A": [{"S": -0.12}, {"S": -0.09}], "moment_within_spheres_of_topmost_atoms_μB": [{"V": 1.21}, {"V": 1.65}], "their_moment_within_spheres_in_the_crystal_μB": [{"V": 1.84}, {"V": 1.7}]}, "structure": {"cell": {"a": 12.697, "b": 3.401, "c": 6.013, "beta": 116.42}, "sites": [["V", "2a", 0, 0, 0], ["V", "4i", 0.2596, 0, 0.2921], ["S", "4i", 0.1165, 0, 0.4458], ["S", "4i", 0.3645, 0, 0.0232]], "relaxed_in": "r²SCAN", "starting_structure": "a measured one from the Crystallography Open Database", "slab": {"atoms": 28, "thickness_A": 11.4, "surface_cell": {"a": 6.01, "b": 6.8, "gamma": 89.0}}}, "ground_state": {"method": "r²SCAN", "program": "dft", "energy_above_hull_meV_per_atom": 0, "magnetic_order": "antiferromagnetic"}, "notes_on_the_results": {"notes": ["Another cut of this face gives 1.15 J/m².", "The remaining notes are on the crystal's structure and ground state.", "Its volume ends 6% larger than in the measured structure from which it began, which is beyond the usual error.", "In its magnetic order, a distortion strains the crystal by up to 1.0% and shifts atoms by up to 0.02 Å, which is averaged out in the structure that is given.", "The ground state's bands, in r²SCAN, touch or overlap only slightly, and that functional can close a real gap."]}, "run_times": {"this_property": ["The learned potential PET-OMat, first guess at the structure, which DFT may not use (14 atoms): 6 s on 4 vCPUs (AMD EPYC).", "The learned potential PET-OMat, screening and relaxations of candidate slabs, 4 runs: from 43 s (at most 96 atoms, 1 face) to 4.5 min (at most 96 atoms, 13 faces) on 16 vCPUs, summing to 7.6 min.", "r²SCAN relaxation in a fixed cell, 4 runs (spin-polarised, cell with vacuum): from 6.3 min (28 atoms, 36 k-points, 4 steps) to 18 min (28 atoms, 36 k-points, 8 steps) on 16 vCPUs, summing to 45 min.", "r²SCAN single point, 8 runs (spin-polarised): from 83 s (14 atoms, 810 k-points) to 7.1 min (28 atoms, 81 k-points, cell with vacuum) on 16 vCPUs, summing to 31 min.", "r²SCAN single point with band energies, 2 runs (spin-polarised, cell with vacuum): 6.5 min (28 atoms, 72 k-points, bands at 20 k-points) and 13 min (56 atoms, 40 k-points, bands at 17 k-points) on 16 vCPUs.", "Together these used 27 vCPU-hours.", "These runs were for 4 cuts of its faces together."]}}